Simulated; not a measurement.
{"step": "SiC(CH3)(NCH3)2* → Me-amd* + Si*", "abbreviations": {"Me-amd": "N,N'-dimethylacetamidinate, C4H9N2"}, "face": "NiSi(010)", "about": "Part of a network of reactions for the thermal atomic layer deposition of NiSi on itself. The slab was cut from the crystal at rev-vdW-DF2's lattice (a = 5.156, b = 3.364, c = 5.600 Å), and is 6.7 Å thick, with its lowest 40% of atoms held and Ni and Si outermost. In rev-vdW-DF2 its surface energy is 16% above that of the lowest face that was tried, (111), at chemical potentials midway between those of the film's equilibria with its two neighbouring solids. In rev-vdW-DF2's tests of this slab with Cl, CO and an adatom, a finer k-mesh than the energies' moved an energy of adsorption by up to 0.01 eV (0.9%), a wider cell (where the site was the same) by 0.05 eV (3.9%), and more held layers by 0.03 eV (2.3%), where the percentages are of those energies' mean size. Large adsorbates in the wide cell also shift the top atoms sideways, by up to 0.5 Å, which those tests don't cover. ", "method": "Plane-wave PAW DFT in our DFT code. rev-vdW-DF2 made the structures and vibrations, from starts that learned potentials proposed, and r²SCAN+rVV10, optB88-vdW and RPBE are single points on those structures. optB88-vdW is close kin to rev-vdW-DF2, so their agreement shows little, and RPBE has no dispersion, so it binds large fragments too weakly. A star marks what is adsorbed. Each fragment is alone in its cell on a clean face, where a film that grows is crowded and rough. Energies are electronic, with no zero-point energy unless they say so. The slab is Ni40Si40, with its lowest 32 atoms held, in a cell of 1.16 nm² by 25 Å, with a dipole correction. Its k-mesh is 2×2 shifted for structures and 3×3 shifted for energies, which are extrapolated from a Gaussian smearing of 0.2 eV. Each energy had a search for lower electronic states. rev-vdW-DF2's also tested for a magnet, and the other methods have spin only where it found one. Wavenumbers are with the slab held still, so by the reduced mass the stretch of a bond to one of its atoms is too low, by up to about half where that atom is much the lighter. Reactants and products are each at their lowest found, and apart, from runs that aren't among those timed here. Atoms count as bonded within 1.22 times the sum of their covalent radii plus 0.1 Å, and hollows of different stacking aren't told apart.", "search": "The learned potential PET-MAD began 18 scans and 40 guesses with the bonds half made, and refined the lowest, which it also tried at 24 other places. Another learned potential climbed from 32 copies of the lowest tops. DFT tried 3 of the lowest paths, and a lower one may exist. Moves between sites and conformers are taken to be faster than the step. One calculator jumped between all these structures, which is the likely cause of any warning on its trajectory's energy.", "known_errors": ["Against 15 barriers of small molecules on Ru, Rh, Ir and NiAl, derived from measurements (three are those of functionals that match molecular beams, one of them RPBE), the mean absolute error was 0.41 eV (46% of the mean size) in rev-vdW-DF2, 0.50 (55%) in r²SCAN+rVV10, 0.35 (39%) in optB88-vdW and 0.16 (18%) in RPBE. On average rev-vdW-DF2 put the 7 from the gas 0.56 eV (77%) too low, the 5 splittings on the surface 0.29 eV (31%) too low and the 3 recombinations 0.28 eV (22%) too high. In rev-vdW-DF2, 29 differences between them of over 0.2 eV (0.87 on average) were 58% off, and 86% had the right sign. So rev-vdW-DF2 missed our pass mark (0.2 eV and 25%, with differences under 50% off and 85% right in sign). RPBE met it. Trends between faces are barely tested. No measured case had a halogen, a precursor or a large ligand, or was on Mo or a silicide.", "A random 162 steps were searched again on PET-MAD alone, about three times as hard and from another seed. In rev-vdW-DF2 its top was over 0.1 eV lower (about 14% of a typical barrier) in 24, and that much higher in 11. Only 10 of the lower ones were converged saddles that lead to the products, and those were at most 0.5 eV lower.", "As a test of the program alone, VASP made r²SCAN+rVV10 single points on the same structures for 1099 steps of smaller fragments without spin. Its barriers differed from our DFT code's by a mean 0.004 eV (0.6% of their mean size), and by at most 0.03."], "outcome": "The top is a saddle that was converged on DFT's forces, with a negative curvature along its mode. DFT relaxations from its two sides gave the structures before and after it. Those could stop at 0.05 eV/Å, so either may be a shelf and no true minimum.", "top_above_the_reactants_eV": {"rev-vdW-DF2": 0.27, "r²SCAN+rVV10": 0.41, "optB88-vdW": 0.27, "RPBE": 0.23, "range": "0.18 eV, 61% of their mean size (0.14 eV without RPBE)"}, "reaction_energy_eV": {"rev-vdW-DF2": -1.08, "r²SCAN+rVV10": -1.14, "optB88-vdW": -1.06, "RPBE": -1.25, "range": "0.19 eV, 17% of their mean size (0.08 eV without RPBE)", "signs": "agree"}, "rates": {"about": "By transition-state theory, at kT/h over the highest in free energy of the top and the two sides, with no tunnelling, diffusion or count of equivalent paths. Where two fragments meet, a constant is per site, and is to be multiplied by both coverages. The adsorbate's atoms vibrate harmonically on a rigid slab, with imaginary modes and those under 50 cm⁻¹ raised to that, which understates the entropy of what is loosely bound.", "°C": [200, 300, 400], "forward": {"rev-vdW-DF2_zero_point_change_to_the_top_eV": -0.04, "rev-vdW-DF2_prefactor_over_the_top_at_300_°C_per_s": "1.1e+13", "log10_rate_constant_per_s": {"rev-vdW-DF2": [10.6, 11.0, 11.4], "r²SCAN+rVV10": [9.1, 9.8, 10.3], "optB88-vdW": [10.5, 11.0, 11.3], "RPBE": [11.0, 11.4, 11.7], "range": [1.9, 1.6, 1.4], "range_without_RPBE": [1.5, 1.2, 1.1]}}, "backward": {"rev-vdW-DF2_zero_point_change_to_the_top_eV": -0.06, "rev-vdW-DF2_prefactor_over_the_top_at_300_°C_per_s": "1.4e+12", "log10_rate_constant_per_s": {"rev-vdW-DF2": [-1.5, 0.9, 2.6], "r²SCAN+rVV10": [-3.7, -0.9, 1.1], "optB88-vdW": [-1.4, 1.0, 2.6], "RPBE": [-2.9, -0.3, 1.6], "range": [2.3, 1.9, 1.5], "range_without_RPBE": [2.3, 1.9, 1.5]}}}, "in_rev-vdW-DF2": {"apart": {"SiC(CH3)(NCH3)2*": "N to 1 Ni and 1 Si; Si to 3 Ni and 2 Si; N to 1 Si", "Me-amd*": "N to 1 Si (×2)", "Si*": "Si to 2 Ni and 3 Si"}, "along_the_path": {"before": {"eV_against_the_top_on_the_structures_mesh": -0.15, "parting_C6–Si11_Å": 1.97, "bonded": "N to 1 Si (×2); Si to 3 Ni and 4 Si"}, "top": {"eV_against_the_top_on_the_structures_mesh": 0.0, "parting_C6–Si11_Å": 2.22, "bonded": "N to 1 Si (×2); Si to 2 Ni and 2 Si"}, "after": {"eV_against_the_top_on_the_structures_mesh": -0.83, "parting_C6–Si11_Å": 3.41, "bonded": "N to 1 Si (×2); Si to 2 Ni and 1 Si"}}, "at_the_top": {"bonds_to_the_slab_Å": {"N5–Si(s)": [1.8], "Si11–Ni(s)": [2.21, 2.39], "Si11–Si(s)": [2.37, 2.91], "N12–Si(s)": [1.77]}, "own_bonds_Å": {"C1–N5": 1.46, "N5–C6": 1.42, "C6–C7": 1.52, "C6–Si11": 2.22, "C6–N12": 1.43, "N12–C13": 1.46}, "bader_charge_e": -0.95, "bader_charges_e": {"C1": 0.31, "N5": -1.34, "C6": 0.5, "C7": 0.03, "Si11": 0.49, "N12": -1.39, "C13": 0.33}, "work_function_eV": {"clean": 5.01, "with_it": 3.96}, "d_band_centre_of_the_bonded_atoms_when_clean_eV": -1.77, "largest_move_of_a_slab_atom_Å": 0.4, "wavenumbers_cm-1": "139i 80 97 125 146 166 210 252 255 276 286 299 332 340 355 405 482 517 626 777 907 1002 1021 1068 1069 1082 1105 1143 1183 1236 1353 1380 1401 1405 1414 1424 1434 1450 1455 2843 2890 2901 2924 2959 2978 2984 3017 3051", "structure_Å": "C1 0.00 0.00 2.61; H2 -0.31 -0.33 3.61; H3 -0.88 0.43 2.10; H4 0.75 0.81 2.70; N5 0.50 -1.13 1.82; C6 1.67 -1.78 2.31; C7 1.92 -1.66 3.80; H8 2.90 -2.10 4.04; H9 1.94 -0.61 4.13; H10 1.15 -2.19 4.38; Si11 3.09 -0.43 1.27; N12 1.87 -3.09 1.78; C13 1.79 -4.22 2.70; H14 2.61 -4.22 3.45; H15 0.82 -4.26 3.22; H16 1.90 -5.15 2.12; Si(s) 0.11 -0.98 0.07; Si(s) 3.27 -0.19 -1.63; Si(s) 2.47 1.56 0.13; Ni(s) 4.08 -1.76 -0.18; Ni(s) 4.76 0.67 -0.05; Si(s) 2.49 -3.35 0.14"}}, "doubts": ["Some of these results are doubtful; see the notes after them."], "notes_on_the_results": {"doubts": ["SiC(CH3)(NCH3)2* moves an atom of the slab by 1.15 Å, so it doesn't simply lie on the face as that was cut."]}, "run_times": ["a search for a fragment's poses with the learned potential PET-MAD (96 atoms): 866 s on 16 vCPUs (Intel Xeon).", "a search for a step's saddles with the learned potential PET-MAD (96 atoms): 2,934 s on 16 vCPUs (Intel Xeon).", "rev-vdW-DF2 search for a saddle and its ends in our DFT code, with the learned potential PET-MAD choosing the steps (96 atoms): 850 s on 16 vCPUs (AMD EPYC).", "rev-vdW-DF2 relaxation of a slab in our DFT code (80 atoms): 40 s on 16 vCPUs (Intel Xeon).", "rev-vdW-DF2 single point on a slab in our DFT code, with a search for lower electronic states, 3 runs (80 to 96 atoms): 38 to 684 s each on 16 vCPUs (Intel Xeon).", "r²SCAN+rVV10 single point on a slab in our DFT code, with a search for lower electronic states, 2 runs (80 to 96 atoms): 477 to 552 s each on 16 vCPUs (Intel Xeon).", "optB88-vdW single point on a slab in our DFT code, with a search for lower electronic states, 2 runs (80 to 96 atoms): 35 to 73 s each on 16 vCPUs (AMD EPYC).", "RPBE single point on a slab in our DFT code, with a search for lower electronic states, 2 runs (80 to 96 atoms): 28 to 132 s each on 16 vCPUs (AMD EPYC, Intel Xeon).", "searches for saddles and their ends with a learned potential, and not DFT (96 atoms): 25 s on one shared H100.", "rev-vdW-DF2 force constants of an adsorbate by finite differences in our DFT code, 3 runs (96 atoms): 864 to 1,525 s each on 16 vCPUs (Intel Xeon)."]}